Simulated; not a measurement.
{"formula": "KI", "space_group": "Fm-3m", "property": "the gap in a hybrid that is tuned to an exact condition in this crystal", "method": {"name": "an optimally tuned hybrid, starting from the crystal as relaxed in r²SCAN+rVV10", "program": "Our DFT code; Quantum ESPRESSO 7.5 and the patched development version 8.0dev_s227 for the tuning; Wannier90 4.0.3", "run_in": "an optimally tuned hybrid with spin–orbit coupling", "in_general": "It is a PBE-based variant of Wing et al.'s hybrid (arXiv:2012.03278). Exact exchange has a share 1/ε∞ at long range. At short range it is tuned until removing an electron from a valence Wannier function costs its level's depth. Elements beyond Ni bring spin–orbit coupling. On 16 simple solids' measured cells, ours missed measured gaps by 0.13 eV on average, 0.4 at worst, allowing for omitted zero-point motion. Quantum ESPRESSO gives the energies, Wannier90 the function, pydefect the images' term and our DFT code the bands. Our own scripts find the share and the function's level and spread, and take spin–orbit coupling and off-mesh edges from a simpler hybrid.", "caveats": ["With r²SCAN's permittivity in place of a hybrid's, this version's gaps lay 0.1 eV under the published method's on average in 16 solids, and 0.3 eV under at most."]}, "notes": ["The crystal as relaxed in r²SCAN+rVV10 was calculated, with no atom moved, in a hybrid based on PBE whose share of exact exchange changes smoothly with the distance between electrons, from one value to another, and is half-way at 1.3 Å. That distance, set by a range parameter of 0.2 per bohr, is held fixed. Quantum ESPRESSO and Wannier90 tuned the share, and our DFT code gave the bands.", "The share at short range was tuned on a Wannier function of the topmost isolated valence bands (3 per formula unit), the one whose mean level was highest in a first trial. Its centre is at I, and its spread is 2.35 Å².", "This is the gap of a rigid lattice. Zero-point motion narrows MgO's by 0.5 eV and LiF's by 1.2 (Miglio et al., arXiv:2011.12765; Engel et al., arXiv:2205.04265)."], "structure": {"cell": {"a": 7.006}, "sites": [["K", "4a", 0, 0, 0], ["I", "4b", 0.5, 0.5, 0.5]], "relaxed_in": "r²SCAN+rVV10", "starting_structure": "a measured one from the Crystallography Open Database"}, "values": {"band_gap_by_the_optimally_tuned_hybrid_in_eV": 6.68, "excess_of_the_least_direct_gap_over_the_band_gap_by_the_optimally_tuned_hybrid_in_eV": 0, "tuned_share_of_exact_exchange_at_short_range_in_%": 56.9, "spread_of_the_Wannier_function_that_it's_tuned_on_in_Å²": 2.35}, "notes_on_the_results": {"notes": ["At long range the share is 36.0%, the inverse of the electronic permittivity, which by perturbation theory in r²SCAN is 2.78.", "In exact theory, taking an electron out of the highest filled level costs just that level's depth. A solid's bands are too spread out to show whether a hybrid obeys this, so it is asked of the function. In a cell of 16 atoms, with 0.85 eV added for the hole's periodic images, taking the electron out cost 0.42 eV more than the depth at a share of 34%, and 0.04 eV more than the depth at a share of 55%. A straight line through those gives the tuned share, 56.9%. An error of a tenth in the images' term would move that by 4.7 points.", "Band gap in the tuned hybrid, with spin–orbit coupling: 6.68 eV, direct, at Γ. Without the coupling the band gap is 7.05 eV."]}, "run_times": {"this_calculation": ["Our DFT code, r²SCAN DFPT permittivity and Born charges with their ground state (2 atoms, 5×5×5 k-mesh, 6×6×6 k-mesh for the field's response in a reduced basis): 77 s on 4 vCPUs (Intel Xeon).", "pydefect, image-charge correction: 2 s on 4 vCPUs (AMD EPYC).", "Our DFT code, PBE-based global hybrid single point (2 atoms, 4×4×4 k-mesh): 4 s on 16 vCPUs (Intel Xeon).", "Our DFT code, range-separated hybrid single point (2 atoms, 4×4×4 k-mesh): 4 s on 16 vCPUs (Intel Xeon).", "Our DFT code, r²SCAN+SOC single point with band energies (2 atoms, 4×4×4 k-mesh, with a search for the band edges over many further k-points): 10 s on 4 vCPUs (Intel Xeon).", "Our DFT code, PBE-based global hybrid+SOC single point (2 atoms, 4×4×4 k-mesh): 43 s on 16 vCPUs (Intel Xeon)."]}}